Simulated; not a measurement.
{"formula": "Ba6Ag2In", "space_group": "Immm", "property": "Bader charges", "method": {"name": "r²SCAN, with Bader's analysis of the density", "program": "our DFT code", "known_error": "In our tests on over 100 crystals, our DFT code's and VASP's mean charges of an element differed by 0.01 e in the median, and by about 0.3 e at most, in perchlorates, where our DFT code's match a calculation with all the electrons."}, "notes": ["Sites are numbered by element in the order of the structure's list, and are given only where an element's atoms differ by 0.05 e or more.", "A Bader charge is not an oxidation state: in a salt it's usually smaller, and in an alloy it also counts how the atoms share the space.", "Our own script averages the atoms' charges, and gives any maximum of the density on a bond between two like atoms of a non-metal or metalloid to those atoms.", "The remaining notes are on the crystal's structure and ground state.", "r²SCAN can give a metal moments that are too large, or that the real one lacks, and can choose the wrong order."], "caution": "Some of these results are doubtful; see the notes after them.", "values": {"mean_charges_e": null}, "structure": {"cell": {"a": 11.088, "b": 11.895, "c": 12.137}, "sites": [["Ba", "8l", 0, 0.3203, 0.2454], ["Ba", "8m", 0.1894, 0, 0.1606], ["Ba", "8n", 0.2772, 0.3286, 0], ["Ag", "4g", 0, 0.1778, 0], ["Ag", "4i", 0, 0, 0.3827], ["In", "2b", 0, 0.5, 0.5], ["In", "2d", 0.5, 0, 0.5]], "relaxed_in": "r²SCAN", "starting_structure": "a calculated one from the Alexandria database"}, "ground_state": {"method": "r²SCAN", "program": "our DFT code", "energy_above_hull_meV_per_atom": 12, "magnetic_order": "ferromagnetic"}, "notes_on_the_results": {"notes": ["A run for this analysis departs from the ground state's: a moment differs by 0.20 μB. So one of the two isn't converged, or they are in different states. For that reason its figures, which follow, don't count as the crystal's values.", "Bader charges, in e, as each element's mean: Ba +0.84, Ag −1.32 and In −2.08.", "The density has maxima away from the nuclei, whose 0.33 electrons per formula unit belong to no atom.", "Where an element's atoms differ, their charges by site are: Ba1 +0.74, Ba2 +0.89, Ba3 +0.89, Ag1 −1.35, Ag2 −1.29, In1 −2.21 and In2 −1.95.", "The atoms' regions have mean volumes, in Å³, of: Ba 40.1, Ag 42.8 and In 66.0."]}, "run_times": {"this_property": ["Our DFT code, r²SCAN single point with Bader charges, 2 runs (18 atoms, 108 k-points, spin-polarised): 2.6 to 3.3 min each on 16 vCPUs (AMD EPYC)."]}}